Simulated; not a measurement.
{"material": "amorphous Al₅₉Si₂₂La₁₉ oxide", "family": "amorphous high-κ oxides", "design": {"base": "Al", "second": "La", "second_percent": 19, "third": "Si", "third_percent": 22, "fourth": null, "fourth_percent": 0, "nitrogen": 0}, "nominal_atomic_percent": {"Al": 22.61, "La": 7.28, "O": 61.69, "Si": 8.43}, "method": "One cell of this glass, which learned potentials quenched from the melt and DFT then relaxed. One cell's values scatter about the glass's. Springs kept the hot anions from pairing. So fast a quench leaves more disorder than a real glass has, and the composition may really crystallise or unmix. VASP then calculated the cells in r²SCAN+rVV10 at one k-point, without spin. A cell counts as relaxed if no force is over 0.15 eV/Å. A learned potential proposes how the ions follow a strain or a field, and directions in which it slides are pinned. That can leave one cell's modulus a fifth too high. The moduli are Voigt's averages, an upper bound. Neighbours are counted within 1.32 times the cation's usual distance to its three nearest anions, and their means are over the cations. The mean bond length averages each kind of bond's median. The formation energy is from the elements' crystals and molecules, whose runs had their own cutoff and k-meshes, with no correction. The electrons' responses are plain r²SCAN's. The spectrum is of independent electrons on a finer mesh, with the empty bands raised by HSE06's shift. Tauc's line is fitted where α is 30,000 to 200,000 per cm, and no gap is given where it ends well below the cells' lowest transitions. The index is at 633 nm, from ε∞ in a finite field, with that spectrum's dispersion.", "check_against_measurements": {"summary": "Against measurements on dense films and bulk glasses of oxides and oxynitrides, this method's mean error, and its root-mean-square error in a change, were: density 1% low and 5% (45 cases); Young's modulus 18% low and 21% (29 cases); index 1% high and 3% (34 cases); dielectric constant κ 3% low and 37% (76 cases); Tauc gap 13% low and 23% (31 cases, and 1 with no value). Over amorphous materials of all sorts, they were 1% high and 2% for 50 bond lengths, and 1% high and 13% for 53 coordination numbers. No formation energy or thermal conductivity was compared.", "properties": {"density": {"bar": "met", "least_change_taken_as_resolved": "12%"}, "Young's modulus": {"bar": "missed, with an error in a change of 21% (23% among films), against a bar of 11% and 64% for predicting no change", "least_change_taken_as_resolved": "26%"}, "refractive index": {"bar": "missed, with an error in a change of 4.1% among films, against a bar of 3.5% and 19% for predicting no change", "least_change_taken_as_resolved": "7%"}, "dielectric constant κ": {"bar": "missed, with an error in a change of 37% (45% among films), against a bar of 15% and 90% for predicting no change", "least_change_taken_as_resolved": "57%"}, "Tauc gap": {"bar": "missed, with an error in a change of 23%, against a bar of 9% and 39% for predicting no change", "least_change_taken_as_resolved": "26%"}, "mean bond length": {"bar": "missed, with an error in a change of 2.7% among films, against a bar of 2% and 22% for predicting no change", "least_change_taken_as_resolved": "4%"}, "mean coordination number": {"bar": "missed, with an error in a change of 13% (15% among films), against a bar of 10% and 69% for predicting no change", "least_change_taken_as_resolved": "17%"}}}, "atoms_in_the_cell": {"Al": 23, "La": 7, "O": 63, "Si": 9}, "density_g_per_cm3": 3.554, "youngs_modulus_gpa": 93.825, "mean_coordination": 4.718, "mean_bond_length_angstrom": 1.958, "formation_energy_ev_per_atom": -3.286, "static_dielectric_constant": 9.401, "refractive_index": 1.682, "tauc_gap_ev": 6.485, "bulk_modulus_gpa": 72.6, "shear_modulus_gpa": 36.519, "electronic_dielectric_constant": 2.788, "hse06_gap_between_levels_at_gamma_ev": 5.691, "failures": [], "structure_from_the_learned_potential": {"cubic_cell_side_angstrom": 10.989, "positions_angstrom": {"Al": [[6.308, 8.815, 4.458], [7.984, 6.096, 5.498], [8.917, 8.974, 5.39], [7.849, 0.423, 3.236], [8.033, 2.441, 7.137], [0.626, 9.557, 9.358], [4.975, 2.109, 7.676], [1.077, 0.211, 5.763], [2.583, 0.611, 8.363], [4.226, 5.193, 1.583], [2.396, 7.284, 8.523], [7.79, 6.798, 10.726], [9.845, 3.909, 5.061], [1.946, 5.619, 10.893], [10.586, 6.913, 9.765], [8.709, 3.739, 10.518], [0.006, 3.23, 0.69], [5.028, 5.6, 4.606], [5.05, 0.761, 3.958], [5.522, 10.723, 1.22], [3.953, 7.988, 0.275], [4.04, 10.386, 6.16], [6.609, 3.178, 5.012]], "La": [[5.966, 9.355, 8.998], [1.307, 3.435, 8.437], [1.448, 7.934, 4.64], [5.411, 5.376, 9.399], [3.212, 2.196, 0.865], [9.193, 0.342, 0.094], [9.947, 6.327, 2.477]], "O": [[0.251, 9.567, 0.107], [1.447, 3.969, 0.061], [4.42, 0.477, 2.392], [2.169, 10.038, 8.857], [5.007, 7.446, 5.049], [4.514, 4.064, 0.295], [7.625, 2.424, 0.062], [5.267, 10.243, 4.867], [7.216, 0.349, 9.653], [3.06, 6.351, 0.98], [9.728, 4.401, 0.966], [6.648, 5.026, 5.136], [9.46, 0.911, 2.692], [10.146, 2.479, 10.32], [2.58, 1.879, 9.558], [8.373, 3.058, 5.513], [5.21, 1.108, 0.084], [4.269, 0.473, 7.658], [3.677, 3.165, 7.089], [3.79, 7.675, 9.52], [6.698, 7.393, 9.507], [5.345, 6.8, 0.673], [4.718, 8.949, 7.048], [0.64, 1.934, 1.721], [7.714, 6.845, 1.58], [8.559, 5.999, 7.137], [10.618, 3.014, 3.846], [8.405, 9.444, 7.073], [10.563, 10.383, 6.232], [6.331, 2.323, 6.609], [8.918, 1.071, 7.471], [10.29, 8.006, 4.89], [10.349, 5.312, 9.064], [0.439, 8.255, 2.452], [2.397, 10.009, 5.672], [5.785, 2.659, 9.109], [0.919, 5.551, 3.538], [10.509, 4.182, 6.725], [5.945, 8.423, 2.781], [2.738, 7.333, 6.791], [7.604, 5.102, 10.356], [7.887, 10.027, 4.317], [2.235, 5.599, 9.138], [10.157, 10.396, 8.921], [8.508, 3.628, 8.378], [5.463, 5.742, 2.833], [3.247, 5.834, 4.488], [3.857, 1.351, 5.137], [3.066, 4.125, 2.519], [4.804, 3.66, 4.707], [9.259, 7.641, 10.505], [7.595, 7.734, 5.096], [0.794, 0.661, 4.102], [9.198, 5.398, 4.435], [5.11, 9.381, 0.205], [0.702, 6.898, 0.228], [6.618, 1.654, 3.899], [0.693, 7.871, 8.764], [2.159, 3.505, 4.919], [2.592, 8.867, 0.972], [1.512, 1.295, 7.108], [7.229, 10.904, 1.659], [5.028, 6.141, 7.253]], "Si": [[1.06, 8.468, 1.005], [6.452, 1.682, 10.23], [6.183, 7.039, 2.042], [9.487, 10.589, 7.442], [9.434, 4.857, 7.79], [10.887, 1.593, 3.17], [3.559, 2.918, 5.471], [2.266, 4.74, 3.809], [4.378, 7.423, 6.571]]}}, "structure_relaxed_by_dft": {"cubic_cell_side_angstrom": 11.006, "positions_angstrom": {"Al": [[6.297, 8.818, 4.463], [7.983, 6.105, 5.509], [8.895, 8.976, 5.404], [7.863, 0.42, 3.246], [8.042, 2.447, 7.147], [0.614, 9.582, 9.391], [4.988, 2.116, 7.695], [1.083, 0.225, 5.781], [2.594, 0.625, 8.383], [4.235, 5.204, 1.582], [2.402, 7.297, 8.54], [7.808, 6.79, 10.741], [9.859, 3.925, 5.061], [1.963, 5.624, 10.915], [10.617, 6.915, 9.784], [8.731, 3.746, 10.525], [0.012, 3.244, 0.686], [5.03, 5.6, 4.614], [5.058, 0.758, 3.957], [5.533, 10.749, 1.208], [3.978, 8.007, 0.261], [4.046, 10.419, 6.161], [6.623, 3.181, 5.015]], "La": [[6.009, 9.366, 8.981], [1.321, 3.453, 8.443], [1.411, 7.942, 4.699], [5.418, 5.382, 9.408], [3.218, 2.208, 0.85], [9.215, 0.373, 0.114], [9.963, 6.326, 2.48]], "O": [[0.245, 9.569, 0.123], [1.453, 3.978, 0.061], [4.429, 0.471, 2.39], [2.155, 10.096, 8.922], [4.999, 7.457, 5.045], [4.5, 4.078, 0.282], [7.648, 2.436, 0.063], [5.268, 10.253, 4.862], [7.234, 0.351, 9.673], [3.069, 6.365, 0.985], [9.751, 4.419, 0.951], [6.65, 5.03, 5.139], [9.471, 0.91, 2.703], [10.168, 2.49, 10.336], [2.616, 1.911, 9.562], [8.384, 3.079, 5.53], [5.226, 1.124, 0.084], [4.277, 0.479, 7.669], [3.687, 3.163, 7.097], [3.799, 7.688, 9.527], [6.708, 7.4, 9.536], [5.352, 6.799, 0.672], [4.723, 8.973, 7.045], [0.623, 1.934, 1.714], [7.725, 6.83, 1.577], [8.567, 5.998, 7.146], [10.61, 3.035, 3.83], [8.419, 9.462, 7.089], [10.605, 10.396, 6.267], [6.34, 2.334, 6.619], [8.931, 1.072, 7.449], [10.267, 8.007, 4.91], [10.38, 5.323, 9.067], [0.464, 8.234, 2.465], [2.397, 10.032, 5.693], [5.811, 2.672, 9.12], [0.91, 5.541, 3.564], [10.539, 4.203, 6.719], [5.959, 8.422, 2.783], [2.74, 7.359, 6.808], [7.621, 5.101, 10.355], [7.89, 10.03, 4.318], [2.241, 5.614, 9.156], [10.157, 10.416, 8.949], [8.547, 3.624, 8.39], [5.459, 5.747, 2.839], [3.25, 5.825, 4.514], [3.872, 1.337, 5.153], [3.069, 4.136, 2.517], [4.811, 3.653, 4.71], [9.279, 7.624, 10.526], [7.569, 7.745, 5.138], [0.785, 0.693, 4.129], [9.197, 5.414, 4.44], [5.14, 9.397, 0.195], [0.715, 6.906, 0.227], [6.629, 1.649, 3.912], [0.702, 7.895, 8.792], [2.165, 3.492, 4.919], [2.606, 8.869, 0.95], [1.522, 1.306, 7.127], [7.235, 10.932, 1.666], [5.025, 6.156, 7.256]], "Si": [[1.072, 8.467, 1.011], [6.473, 1.692, 10.246], [6.192, 7.036, 2.044], [9.509, 10.607, 7.457], [9.46, 4.865, 7.796], [10.897, 1.605, 3.172], [3.567, 2.911, 5.478], [2.269, 4.738, 3.816], [4.379, 7.443, 6.571]]}}, "run_times": ["melt and quench on the learned potential PET-MAD-S 1.6 (with VASP's single points, to correct its pressure), 6 runs (99 to 102 atoms): 2,901 to 5,068 s each on 4 vCPUs (AMD EPYC, Intel Xeon).", "r²SCAN+rVV10 relaxation in VASP, 6 runs (99 to 102 atoms): 300 to 966 s each on 16 vCPUs (AMD EPYC, Intel Xeon).", "r²SCAN response to a field in VASP, 4 runs (99 to 102 atoms): 908 to 1,884 s each on 16 vCPUs (AMD EPYC, Intel Xeon).", "r²SCAN+rVV10 force constants in VASP, 4 runs (99 to 102 atoms): 519 to 907 s each on 16 vCPUs (AMD EPYC).", "r²SCAN+rVV10 elastic constants in VASP, with no result, 2 runs: 1,074 to 1,087 s each on 16 vCPUs (AMD EPYC).", "HSE06 levels in VASP, 4 runs (99 to 102 atoms): 146 to 223 s each on 16 vCPUs (AMD EPYC, Intel Xeon).", "r²SCAN optical spectrum in VASP, 4 runs (99 to 102 atoms): 482 to 948 s each on 16 vCPUs (AMD EPYC, Intel Xeon).", "r²SCAN+rVV10 elastic constants in VASP, 4 runs (99 to 102 atoms): 793 to 1,493 s each on 16 vCPUs (AMD EPYC, Intel Xeon)."]}